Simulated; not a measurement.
{"material": "amorphous Ge₀.₈Ba₀.₂O₁.₈ on GaN", "family": "amorphous insulators on GaN and silicon carbide", "design": {"channel": "GaN", "host": "Ge", "guest": "Ba", "share": 0.2, "nitrogen": 0}, "what": "one periodic stack of amorphous Ge₀.₈Ba₀.₂O₁.₈ and GaN(0001), with two interfaces", "formula": "Ba8Ga120Ge32H18N120O81", "method": "Quenched from the melt with the learned potential PET-MAD, and partly relaxed in r²SCAN with the channel's inner planes held. The barriers use this stack's line-up, HSE06 edges for the channel, and dielectric-dependent PBE0 edges for the vibrating glass. The channel is two mirrored halves, whose backs are capped with hydrogen and face each other across a gap.", "check_against_measurements": {"summary": "Barriers for holes were compared with 18 photoemission values from three groups, mostly of simple oxides on GaN. A change of insulator within one group's values was 0.63 eV off, against 1.03 eV for predicting no change, but among the metal oxides alone it was hardly better than predicting no change. Barriers for electrons failed the same check (1.6 eV off, no better than no change), and oxynitrides, the interface's own dipole and the other properties are unchecked.", "properties": {"barrier for holes": {"bar": "missed, with an error in a change of 0.63 eV, where 0.5 was allowed and predicting no change gives 1.03", "least_change_taken_as_resolved": "0.65 eV"}}, "failed": {"barrier for electrons": "an error in a change of 1.63 eV, against a bar of 0.50 and 1.60 for predicting no change"}}, "known_limit": "Against 12 measured cases on GaN and SiC, ten of this method's conduction edges were within about 0.8 eV, as often high as low. MgO's was about 3 eV too low, and that of an oxide of Al and Ti 1.5 eV too high. So a change in the barrier for electrons between insulators was no better than predicting none.", "caveats": ["By our own rule, a cell is partly crystallised if its cations' strongest Bragg peak is over half a perfect crystal's. Glassy ones have 0.15 to 0.4 of it, and some lie between.", "The hybrid's gaps of these glasses can miss those of real films by about 2 eV either way. Silica's is 9.9 eV against a measured 8.9 (Afanas'ev and Stesmans, 2000), and MgO's barriers on GaN are 2.3 eV for holes and 0.1 for electrons, against a measured 1.2 and 2.8 (Supardan and colleagues, 2019)."], "quench_ps": 13.8, "partly_crystallised": false, "strongest_bragg_peak_of_the_cations": 0.178, "barriers_ev": {"electrons": 0.947, "holes": 1.913}, "r2scan_gap_at_one_k_point_ev": 2.37, "largest_force_left_ev_angstrom": 0.058, "structure_from_learned_potential": {"lattice_angstrom": [[9.567, 5.524, 0.0], [-9.567, 5.524, 0.0], [0.0, 0.0, 48.94]], "sites_fractional": [["Ga", 0.0027, 0.503, 0.5733], ["Ga", 0.1698, 0.8377, 0.5728], ["Ga", 0.9999, 0.0006, 0.571], ["Ga", 0.1669, 0.3337, 0.5729], ["Ga", 0.3333, 0.6656, 0.5744], ["Ga", 0.3353, 0.1701, 0.5733], ["Ga", 0.504, 0.5021, 0.5737], ["Ga", 0.6674, 0.8387, 0.5719], ["Ga", 0.5002, 0.0015, 0.5731], ["Ga", 0.6724, 0.3316, 0.5728], ["Ga", 0.8349, 0.672, 0.5741], ["Ga", 0.8402, 0.1694, 0.5707], ["N", 0.1695, 0.6701, 0.5605], ["N", 0.3353, 0.0046, 0.5599], ["N", 0.1669, 0.1689, 0.5599], ["N", 0.3352, 0.5004, 0.5604], ["N", 0.4955, 0.832, 0.5605], ["N", 0.5063, 0.3354, 0.5604], ["N", 0.6676, 0.6697, 0.5607], ["N", 0.8343, 0.9999, 0.5579], ["N", 0.6693, 0.1641, 0.5592], ["N", 0.8362, 0.5049, 0.5612], ["N", 0.001, 0.8335, 0.5596], ["N", 0.0056, 0.3398, 0.5593], ["Ga", 0.1675, 0.6672, 0.5206], ["Ga", 0.3336, 0.0007, 0.5203], ["Ga", 0.1668, 0.1673, 0.5201], ["Ga", 0.3337, 0.5004, 0.5206], ["Ga", 0.4988, 0.8329, 0.5205], ["Ga", 0.5009, 0.3336, 0.5206], ["Ga", 0.6668, 0.6669, 0.5206], ["Ga", 0.8332, 0.9997, 0.5192], ["Ga", 0.6666, 0.1659, 0.5199], ["Ga", 0.8339, 0.501, 0.5207], ["Ga", 0.9999, 0.8328, 0.5201], ["Ga", 0.0013, 0.3345, 0.5198], ["N", 0.0, 0.5, 0.5072], ["N", 0.1667, 0.8333, 0.5072], ["N", 0.0, 0.0, 0.5072], ["N", 0.1667, 0.3333, 0.5072], ["N", 0.3333, 0.6667, 0.5072], ["N", 0.3333, 0.1667, 0.5072], ["N", 0.5, 0.5, 0.5072], ["N", 0.6667, 0.8333, 0.5072], ["N", 0.5, 0.0, 0.5072], ["N", 0.6667, 0.3333, 0.5072], ["N", 0.8333, 0.6667, 0.5072], ["N", 0.8333, 0.1667, 0.5072], ["Ga", 0.0, 0.5, 0.4672], ["Ga", 0.1667, 0.8333, 0.4672], ["Ga", 0.0, 0.0, 0.4672], ["Ga", 0.1667, 0.3333, 0.4672], ["Ga", 0.3333, 0.6667, 0.4672], ["Ga", 0.3333, 0.1667, 0.4672], ["Ga", 0.5, 0.5, 0.4672], ["Ga", 0.6667, 0.8333, 0.4672], ["Ga", 0.5, 0.0, 0.4672], ["Ga", 0.6667, 0.3333, 0.4672], ["Ga", 0.8333, 0.6667, 0.4672], ["Ga", 0.8333, 0.1667, 0.4672], ["N", 0.1667, 0.6667, 0.4541], ["N", 0.3333, 1.0, 0.4541], ["N", 0.1667, 0.1667, 0.4541], ["N", 0.3333, 0.5, 0.4541], ["N", 0.5, 0.8333, 0.4541], ["N", 0.5, 0.3333, 0.4541], ["N", 0.6667, 0.6667, 0.4541], ["N", 0.8333, 1.0, 0.4541], ["N", 0.6667, 0.1667, 0.4541], ["N", 0.8333, 0.5, 0.4541], ["N", 0.0, 0.8333, 0.4541], ["N", 1.0, 0.3333, 0.4541], ["Ga", 0.1667, 0.6667, 0.4141], ["Ga", 0.3333, 1.0, 0.4141], ["Ga", 0.1667, 0.1667, 0.4141], ["Ga", 0.3333, 0.5, 0.4141], ["Ga", 0.5, 0.8333, 0.4141], ["Ga", 0.5, 0.3333, 0.4141], ["Ga", 0.6667, 0.6667, 0.4141], ["Ga", 0.8333, 1.0, 0.4141], ["Ga", 0.6667, 0.1667, 0.4141], ["Ga", 0.8333, 0.5, 0.4141], ["Ga", 0.0, 0.8333, 0.4141], ["Ga", 1.0, 0.3333, 0.4141], ["N", 0.0, 0.5, 0.401], ["N", 0.1667, 0.8333, 0.401], ["N", 0.0, 0.0, 0.401], ["N", 0.1667, 0.3333, 0.401], ["N", 0.3333, 0.6667, 0.401], ["N", 0.3333, 0.1667, 0.401], ["N", 0.5, 0.5, 0.401], ["N", 0.6667, 0.8333, 0.401], ["N", 0.5, 0.0, 0.401], ["N", 0.6667, 0.3333, 0.401], ["N", 0.8333, 0.6667, 0.401], ["N", 0.8333, 0.1667, 0.401], ["Ga", 0.0, 0.5, 0.361], ["Ga", 0.1667, 0.8333, 0.361], ["Ga", 0.0, 0.0, 0.361], ["Ga", 0.1667, 0.3333, 0.361], ["Ga", 0.3333, 0.6667, 0.361], ["Ga", 0.3333, 0.1667, 0.361], ["Ga", 0.5, 0.5, 0.361], ["Ga", 0.6667, 0.8333, 0.361], ["Ga", 0.5, 0.0, 0.361], ["Ga", 0.6667, 0.3333, 0.361], ["Ga", 0.8333, 0.6667, 0.361], ["Ga", 0.8333, 0.1667, 0.361], ["N", 0.1667, 0.6667, 0.348], ["N", 0.3333, 1.0, 0.348], ["N", 0.1667, 0.1667, 0.348], ["N", 0.3333, 0.5, 0.348], ["N", 0.5, 0.8333, 0.348], ["N", 0.5, 0.3333, 0.348], ["N", 0.6667, 0.6667, 0.348], ["N", 0.8333, 1.0, 0.348], ["N", 0.6667, 0.1667, 0.348], ["N", 0.8333, 0.5, 0.348], ["N", 0.0, 0.8333, 0.348], ["N", 1.0, 0.3333, 0.348], ["H", 0.3333, 1.0, 0.3271], ["H", 0.1667, 0.1667, 0.3271], ["H", 0.3333, 0.5, 0.3271], ["H", 0.5, 0.8333, 0.3271], ["H", 0.6667, 0.6667, 0.3271], ["H", 0.6667, 0.1667, 0.3271], ["H", 0.8333, 0.5, 0.3271], ["H", 0.0, 0.8333, 0.3271], ["H", 1.0, 0.3333, 0.3271], ["Ga", 0.9982, 0.5031, 0.9979], ["Ga", 0.176, 0.8385, 0.998], ["Ga", 0.9981, 0.993, 0.9985], ["Ga", 0.1689, 0.3339, 0.9981], ["Ga", 0.3336, 0.6655, 0.0007], ["Ga", 0.3405, 0.1723, 0.9985], ["Ga", 0.5064, 0.5006, 0.0013], ["Ga", 0.665, 0.8316, 0.0023], ["Ga", 0.5056, 0.999, 0.0017], ["Ga", 0.6712, 0.3235, 0.001], ["Ga", 0.8343, 0.6603, 0.0005], ["Ga", 0.841, 0.1659, 0.0019], ["N", 0.1671, 0.6685, 0.012], ["N", 0.3391, 0.0049, 0.0128], ["N", 0.1661, 0.1633, 0.0108], ["N", 0.3356, 0.4982, 0.0136], ["N", 0.4988, 0.8306, 0.0143], ["N", 0.5078, 0.333, 0.013], ["N", 0.6715, 0.6667, 0.0143], ["N", 0.837, 0.9973, 0.014], ["N", 0.672, 0.1615, 0.0146], ["N", 0.8307, 0.4949, 0.0137], ["N", 0.0046, 0.8291, 0.012], ["N", 0.0059, 0.34, 0.0124], ["Ga", 0.1663, 0.667, 0.0522], ["Ga", 0.3335, 0.0007, 0.0526], ["Ga", 0.1665, 0.1663, 0.0517], ["Ga", 0.3332, 0.4995, 0.0529], ["Ga", 0.4995, 0.8326, 0.0536], ["Ga", 0.501, 0.3331, 0.0529], ["Ga", 0.6674, 0.6663, 0.0535], ["Ga", 0.8344, 0.9996, 0.0533], ["Ga", 0.6673, 0.1661, 0.0538], ["Ga", 0.8332, 0.4995, 0.0531], ["Ga", 0.0011, 0.8329, 0.0523], ["Ga", 0.002, 0.3357, 0.0524], ["N", 0.0, 0.5, 0.0661], ["N", 0.1667, 0.8333, 0.0661], ["N", 0.0, 0.0, 0.0661], ["N", 0.1667, 0.3333, 0.0661], ["N", 0.3333, 0.6667, 0.0661], ["N", 0.3333, 0.1667, 0.0661], ["N", 0.5, 0.5, 0.0661], ["N", 0.6667, 0.8333, 0.0661], ["N", 0.5, 0.0, 0.0661], ["N", 0.6667, 0.3333, 0.0661], ["N", 0.8333, 0.6667, 0.0661], ["N", 0.8333, 0.1667, 0.0661], ["Ga", 0.0, 0.5, 0.1061], ["Ga", 0.1667, 0.8333, 0.1061], ["Ga", 0.0, 0.0, 0.1061], ["Ga", 0.1667, 0.3333, 0.1061], ["Ga", 0.3333, 0.6667, 0.1061], ["Ga", 0.3333, 0.1667, 0.1061], ["Ga", 0.5, 0.5, 0.1061], ["Ga", 0.6667, 0.8333, 0.1061], ["Ga", 0.5, 0.0, 0.1061], ["Ga", 0.6667, 0.3333, 0.1061], ["Ga", 0.8333, 0.6667, 0.1061], ["Ga", 0.8333, 0.1667, 0.1061], ["N", 0.1667, 0.6667, 0.1192], ["N", 0.3333, 1.0, 0.1192], ["N", 0.1667, 0.1667, 0.1192], ["N", 0.3333, 0.5, 0.1192], ["N", 0.5, 0.8333, 0.1192], ["N", 0.5, 0.3333, 0.1192], ["N", 0.6667, 0.6667, 0.1192], ["N", 0.8333, 1.0, 0.1192], ["N", 0.6667, 0.1667, 0.1192], ["N", 0.8333, 0.5, 0.1192], ["N", 0.0, 0.8333, 0.1192], ["N", 1.0, 0.3333, 0.1192], ["Ga", 0.1667, 0.6667, 0.1592], ["Ga", 0.3333, 1.0, 0.1592], ["Ga", 0.1667, 0.1667, 0.1592], ["Ga", 0.3333, 0.5, 0.1592], ["Ga", 0.5, 0.8333, 0.1592], ["Ga", 0.5, 0.3333, 0.1592], ["Ga", 0.6667, 0.6667, 0.1592], ["Ga", 0.8333, 1.0, 0.1592], ["Ga", 0.6667, 0.1667, 0.1592], ["Ga", 0.8333, 0.5, 0.1592], ["Ga", 0.0, 0.8333, 0.1592], ["Ga", 1.0, 0.3333, 0.1592], ["N", 0.0, 0.5, 0.1723], ["N", 0.1667, 0.8333, 0.1723], ["N", 0.0, 0.0, 0.1723], ["N", 0.1667, 0.3333, 0.1723], ["N", 0.3333, 0.6667, 0.1723], ["N", 0.3333, 0.1667, 0.1723], ["N", 0.5, 0.5, 0.1723], ["N", 0.6667, 0.8333, 0.1723], ["N", 0.5, 0.0, 0.1723], ["N", 0.6667, 0.3333, 0.1723], ["N", 0.8333, 0.6667, 0.1723], ["N", 0.8333, 0.1667, 0.1723], ["Ga", 0.0, 0.5, 0.2123], ["Ga", 0.1667, 0.8333, 0.2123], ["Ga", 0.0, 0.0, 0.2123], ["Ga", 0.1667, 0.3333, 0.2123], ["Ga", 0.3333, 0.6667, 0.2123], ["Ga", 0.3333, 0.1667, 0.2123], ["Ga", 0.5, 0.5, 0.2123], ["Ga", 0.6667, 0.8333, 0.2123], ["Ga", 0.5, 0.0, 0.2123], ["Ga", 0.6667, 0.3333, 0.2123], ["Ga", 0.8333, 0.6667, 0.2123], ["Ga", 0.8333, 0.1667, 0.2123], ["N", 0.1667, 0.6667, 0.2254], ["N", 0.3333, 1.0, 0.2254], ["N", 0.1667, 0.1667, 0.2254], ["N", 0.3333, 0.5, 0.2254], ["N", 0.5, 0.8333, 0.2254], ["N", 0.5, 0.3333, 0.2254], ["N", 0.6667, 0.6667, 0.2254], ["N", 0.8333, 1.0, 0.2254], ["N", 0.6667, 0.1667, 0.2254], ["N", 0.8333, 0.5, 0.2254], ["N", 0.0, 0.8333, 0.2254], ["N", 1.0, 0.3333, 0.2254], ["H", 0.3333, 1.0, 0.2462], ["H", 0.1667, 0.1667, 0.2462], ["H", 0.3333, 0.5, 0.2462], ["H", 0.5, 0.8333, 0.2462], ["H", 0.6667, 0.6667, 0.2462], ["H", 0.6667, 0.1667, 0.2462], ["H", 0.8333, 0.5, 0.2462], ["H", 0.0, 0.8333, 0.2462], ["H", 1.0, 0.3333, 0.2462], ["O", 0.7296, 0.7064, 0.729], ["Ge", 0.6288, 0.1613, 0.6277], ["O", 0.6926, 0.1782, 0.7325], ["O", 0.3692, 0.664, 0.7976], ["O", 0.4428, 0.5812, 0.6859], ["O", 0.8909, 0.5919, 0.9112], ["O", 0.0809, 0.6734, 0.8736], ["O", 0.0223, 0.5004, 0.6108], ["O", 0.2791, 0.0435, 0.6579], ["O", 0.2064, 0.5378, 0.7152], ["O", 0.8718, 0.0336, 0.8214], ["O", 0.1599, 0.5169, 0.8372], ["O", 0.488, 0.975, 0.794], ["Ge", 0.4355, 0.8248, 0.814], ["O", 0.0366, 0.9932, 0.7861], ["Ge", 0.7299, 0.9979, 0.8426], ["O", 0.3569, 0.4229, 0.8299], ["O", 0.5789, 0.2397, 0.6534], ["Ge", 0.8232, 0.3527, 0.7302], ["O", 0.3374, 0.1103, 0.7709], ["O", 0.952, 0.4141, 0.7555], ["Ge", 0.305, 0.6615, 0.9107], ["O", 0.9668, 0.5441, 0.963], ["O", 0.1976, 0.3596, 0.9607], ["Ge", 0.1959, 0.8753, 0.6435], ["Ge", 0.4513, 0.4085, 0.6906], ["Ge", 0.8074, 0.0219, 0.6248], ["O", 0.8767, 0.3462, 0.8099], ["O", 0.9732, 0.9907, 0.6084], ["O", 0.6632, 0.8225, 0.965], ["O", 0.117, 0.4751, 0.6601], ["Ge", 0.353, 0.5119, 0.9531], ["Ba", 0.6188, 0.5326, 0.8839], ["O", 0.4762, 0.0119, 0.6876], ["Ba", 0.4997, 0.8022, 0.6553], ["O", 0.9654, 0.9389, 0.9615], ["O", 0.3926, 0.4162, 0.7251], ["Ge", 0.5818, 0.0188, 0.7159], ["O", 0.6542, 0.9259, 0.7044], ["Ge", 0.9202, 0.8457, 0.6298], ["O", 0.3368, 0.8278, 0.9177], ["Ge", 0.4363, 0.1371, 0.6751], ["O", 0.9134, 0.6533, 0.6984], ["Ge", 0.4573, 0.2637, 0.931], ["O", 0.731, 0.442, 0.7361], ["O", 0.7138, 0.085, 0.646], ["Ge", 0.9747, 0.3294, 0.7836], ["Ge", 0.8116, 0.4771, 0.9426], ["O", 0.2227, 0.8861, 0.9608], ["Ge", 0.354, 0.3492, 0.6249], ["O", 0.4996, 0.5083, 0.9639], ["Ge", 0.7983, 0.3237, 0.8427], ["O", 0.6375, 0.5007, 0.6854], ["O", 0.8009, 0.6485, 0.9616], ["Ge", 0.1514, 0.9854, 0.7626], ["O", 0.3324, 0.6542, 0.963], ["O", 0.3012, 0.8217, 0.8339], ["O", 0.0099, 0.0883, 0.9005], ["O", 0.1946, 0.8474, 0.7695], ["Ba", 0.8478, 0.5073, 0.6512], ["O", 0.3868, 0.5626, 0.9179], ["O", 0.4216, 0.0914, 0.9203], ["O", 0.4975, 0.4962, 0.6113], ["Ge", 0.273, 0.4979, 0.8137], ["Ge", 0.8855, 0.0087, 0.7864], ["O", 0.7034, 0.1387, 0.8469], ["Ba", 0.165, 0.7672, 0.7117], ["O", 0.1051, 0.9646, 0.7294], ["O", 0.5303, 0.0047, 0.9641], ["O", 0.0203, 0.8265, 0.6551], ["O", 0.1527, 0.3906, 0.7886], ["O", 0.3688, 0.2046, 0.9618], ["Ge", 0.7963, 0.8035, 0.9522], ["O", 0.3467, 0.6768, 0.8754], ["O", 0.8326, 0.6861, 0.6123], ["Ge", 0.7538, 0.5775, 0.7135], ["O", 0.7973, 0.8237, 0.9163], ["Ge", 0.8317, 0.995, 0.9036], ["O", 0.7174, 0.3157, 0.6085], ["O", 0.4935, 0.0203, 0.6106], ["O", 0.6677, 0.8773, 0.6082], ["O", 0.4331, 0.938, 0.7381], ["Ge", 0.3768, 0.9715, 0.7687], ["Ba", 0.5262, 0.3628, 0.7988], ["Ge", 0.3861, 0.9556, 0.9438], ["O", 0.3516, 0.3376, 0.6599], ["O", 0.8755, 0.1676, 0.9653], ["O", 0.4764, 0.6952, 0.7436], ["Ba", 0.9121, 0.9797, 0.703], ["O", 0.6915, 0.3951, 0.844], ["Ba", 0.0897, 0.899, 0.916], ["O", 0.8291, 0.9136, 0.6502], ["Ge", 0.9783, 0.5118, 0.8951], ["O", 0.7346, 0.0689, 0.9173], ["O", 0.7497, 0.9245, 0.8723], ["Ge", 0.3791, 0.566, 0.7196], ["Ge", 0.0815, 0.3969, 0.6933], ["O", 0.2431, 0.769, 0.6597], ["O", 0.1553, 0.8599, 0.6091], ["O", 0.3893, 0.3144, 0.9042], ["Ge", 0.6326, 0.7087, 0.7579], ["O", 0.8923, 0.1768, 0.6063], ["O", 0.1284, 0.5204, 0.9107], ["Ge", 0.1662, 0.5029, 0.6259], ["O", 0.9257, 0.3835, 0.8691], ["O", 0.6346, 0.4095, 0.9275], ["Ba", 0.188, 0.3307, 0.883], ["O", 0.7136, 0.3007, 0.9636], ["O", 0.4357, 0.242, 0.7006], ["Ge", 0.2153, 0.6747, 0.8547], ["O", 0.5845, 0.8486, 0.83], ["O", 0.8535, 0.3565, 0.9215], ["O", 0.3252, 0.1963, 0.6098], ["O", 0.7411, 0.8861, 0.768], ["O", 0.6097, 0.5911, 0.782], ["O", 0.919, 0.3968, 0.6992], ["O", 0.0624, 0.2383, 0.6966], ["Ge", 0.7832, 0.2034, 0.9422], ["O", 0.197, 0.3626, 0.6131], ["O", 0.9126, 0.1611, 0.7702], ["O", 0.3182, 0.6477, 0.6129]]}, "structure_after_r2scan": {"lattice_angstrom": [[9.567, 5.524, 0.0], [-9.567, 5.524, 0.0], [0.0, 0.0, 48.94]], "sites_fractional": [["Ga", 0.0005, 0.5034, 0.573], ["Ga", 0.1686, 0.8379, 0.5723], ["Ga", 0.9989, 0.0006, 0.5714], ["Ga", 0.1657, 0.3343, 0.5727], ["Ga", 0.3309, 0.6649, 0.5746], ["Ga", 0.3339, 0.1704, 0.5735], ["Ga", 0.5023, 0.5024, 0.5739], ["Ga", 0.6658, 0.839, 0.5724], ["Ga", 0.4985, 0.0019, 0.5733], ["Ga", 0.6706, 0.3315, 0.5731], ["Ga", 0.8332, 0.6725, 0.5741], ["Ga", 0.8388, 0.1693, 0.5711], ["N", 0.1681, 0.67, 0.5604], ["N", 0.3346, 0.0054, 0.5599], ["N", 0.1656, 0.169, 0.5601], ["N", 0.334, 0.5007, 0.5604], ["N", 0.4941, 0.8322, 0.5608], ["N", 0.505, 0.336, 0.5606], ["N", 0.666, 0.6702, 0.5608], ["N", 0.8333, 0.0003, 0.5583], ["N", 0.6683, 0.1646, 0.5595], ["N", 0.8339, 0.5048, 0.5613], ["N", 0.9994, 0.8338, 0.5596], ["N", 0.0038, 0.3393, 0.5594], ["Ga", 0.1674, 0.6672, 0.5205], ["Ga", 0.3337, 0.0011, 0.5203], ["Ga", 0.1667, 0.1672, 0.5201], ["Ga", 0.3337, 0.5005, 0.5205], ["Ga", 0.4986, 0.833, 0.5206], ["Ga", 0.5008, 0.3338, 0.5207], ["Ga", 0.6666, 0.667, 0.5207], ["Ga", 0.8332, 0.9998, 0.5194], ["Ga", 0.6665, 0.166, 0.52], ["Ga", 0.8334, 0.501, 0.5207], ["Ga", 0.9996, 0.8329, 0.5201], ["Ga", 0.001, 0.3344, 0.5199], ["N", 0.0, 0.5, 0.5072], ["N", 0.1667, 0.8333, 0.5072], ["N", 0.0, 0.0, 0.5072], ["N", 0.1667, 0.3333, 0.5072], ["N", 0.3333, 0.6667, 0.5072], ["N", 0.3333, 0.1667, 0.5072], ["N", 0.5, 0.5, 0.5072], ["N", 0.6667, 0.8333, 0.5072], ["N", 0.5, 0.0, 0.5072], ["N", 0.6667, 0.3333, 0.5072], ["N", 0.8333, 0.6667, 0.5072], ["N", 0.8333, 0.1667, 0.5072], ["Ga", 0.0, 0.5, 0.4672], ["Ga", 0.1667, 0.8333, 0.4672], ["Ga", 0.0, 0.0, 0.4672], ["Ga", 0.1667, 0.3333, 0.4672], ["Ga", 0.3333, 0.6667, 0.4672], ["Ga", 0.3333, 0.1667, 0.4672], ["Ga", 0.5, 0.5, 0.4672], ["Ga", 0.6667, 0.8333, 0.4672], ["Ga", 0.5, 0.0, 0.4672], ["Ga", 0.6667, 0.3333, 0.4672], ["Ga", 0.8333, 0.6667, 0.4672], ["Ga", 0.8333, 0.1667, 0.4672], ["N", 0.1667, 0.6667, 0.4541], ["N", 0.3333, 1.0, 0.4541], ["N", 0.1667, 0.1667, 0.4541], ["N", 0.3333, 0.5, 0.4541], ["N", 0.5, 0.8333, 0.4541], ["N", 0.5, 0.3333, 0.4541], ["N", 0.6667, 0.6667, 0.4541], ["N", 0.8333, 1.0, 0.4541], ["N", 0.6667, 0.1667, 0.4541], ["N", 0.8333, 0.5, 0.4541], ["N", 0.0, 0.8333, 0.4541], ["N", 1.0, 0.3333, 0.4541], ["Ga", 0.1667, 0.6667, 0.4141], ["Ga", 0.3333, 1.0, 0.4141], ["Ga", 0.1667, 0.1667, 0.4141], ["Ga", 0.3333, 0.5, 0.4141], ["Ga", 0.5, 0.8333, 0.4141], ["Ga", 0.5, 0.3333, 0.4141], ["Ga", 0.6667, 0.6667, 0.4141], ["Ga", 0.8333, 1.0, 0.4141], ["Ga", 0.6667, 0.1667, 0.4141], ["Ga", 0.8333, 0.5, 0.4141], ["Ga", 0.0, 0.8333, 0.4141], ["Ga", 1.0, 0.3333, 0.4141], ["N", 0.0, 0.5, 0.401], ["N", 0.1667, 0.8333, 0.401], ["N", 0.0, 0.0, 0.401], ["N", 0.1667, 0.3333, 0.401], ["N", 0.3333, 0.6667, 0.401], ["N", 0.3333, 0.1667, 0.401], ["N", 0.5, 0.5, 0.401], ["N", 0.6667, 0.8333, 0.401], ["N", 0.5, 0.0, 0.401], ["N", 0.6667, 0.3333, 0.401], ["N", 0.8333, 0.6667, 0.401], ["N", 0.8333, 0.1667, 0.401], ["Ga", 0.0, 0.5, 0.361], ["Ga", 0.1667, 0.8333, 0.361], ["Ga", 0.0, 0.0, 0.361], ["Ga", 0.1667, 0.3333, 0.361], ["Ga", 0.3333, 0.6667, 0.361], ["Ga", 0.3333, 0.1667, 0.361], ["Ga", 0.5, 0.5, 0.361], ["Ga", 0.6667, 0.8333, 0.361], ["Ga", 0.5, 0.0, 0.361], ["Ga", 0.6667, 0.3333, 0.361], ["Ga", 0.8333, 0.6667, 0.361], ["Ga", 0.8333, 0.1667, 0.361], ["N", 0.1667, 0.6667, 0.348], ["N", 0.3333, 1.0, 0.348], ["N", 0.1667, 0.1667, 0.348], ["N", 0.3333, 0.5, 0.348], ["N", 0.5, 0.8333, 0.348], ["N", 0.5, 0.3333, 0.348], ["N", 0.6667, 0.6667, 0.348], ["N", 0.8333, 1.0, 0.348], ["N", 0.6667, 0.1667, 0.348], ["N", 0.8333, 0.5, 0.348], ["N", 0.0, 0.8333, 0.348], ["N", 1.0, 0.3333, 0.348], ["H", 0.3333, 1.0, 0.3271], ["H", 0.1667, 0.1667, 0.3271], ["H", 0.3333, 0.5, 0.3271], ["H", 0.5, 0.8333, 0.3271], ["H", 0.6667, 0.6667, 0.3271], ["H", 0.6667, 0.1667, 0.3271], ["H", 0.8333, 0.5, 0.3271], ["H", 0.0, 0.8333, 0.3271], ["H", 1.0, 0.3333, 0.3271], ["Ga", 0.9945, 0.5018, 0.9977], ["Ga", 0.1728, 0.8374, 0.9984], ["Ga", 0.9944, 0.9906, 0.9985], ["Ga", 0.1656, 0.3327, 0.9984], ["Ga", 0.3301, 0.6648, 0.0011], ["Ga", 0.3365, 0.171, 0.9988], ["Ga", 0.5029, 0.5008, 0.0009], ["Ga", 0.6621, 0.8315, 0.0027], ["Ga", 0.5028, 0.9987, 0.0013], ["Ga", 0.6673, 0.3228, 0.0019], ["Ga", 0.8312, 0.6585, 0.0012], ["Ga", 0.8381, 0.1651, 0.002], ["N", 0.1633, 0.667, 0.0121], ["N", 0.3369, 0.0042, 0.0128], ["N", 0.1625, 0.1618, 0.0109], ["N", 0.3329, 0.4976, 0.0137], ["N", 0.4958, 0.8307, 0.0142], ["N", 0.504, 0.3331, 0.0129], ["N", 0.6684, 0.666, 0.0143], ["N", 0.8347, 0.9967, 0.014], ["N", 0.6689, 0.1601, 0.0146], ["N", 0.8282, 0.4937, 0.0141], ["N", 0.0017, 0.8278, 0.0122], ["N", 0.0029, 0.3388, 0.0124], ["Ga", 0.1654, 0.6667, 0.0523], ["Ga", 0.3335, 0.0007, 0.0527], ["Ga", 0.1657, 0.1661, 0.0519], ["Ga", 0.3329, 0.4994, 0.053], ["Ga", 0.4991, 0.833, 0.0537], ["Ga", 0.5004, 0.3334, 0.0529], ["Ga", 0.6668, 0.6661, 0.0536], ["Ga", 0.8343, 0.9998, 0.0534], ["Ga", 0.6669, 0.1656, 0.0539], ["Ga", 0.8331, 0.4994, 0.0534], ["Ga", 0.0007, 0.8329, 0.0525], ["Ga", 0.0015, 0.3355, 0.0524], ["N", 0.0, 0.5, 0.0661], ["N", 0.1667, 0.8333, 0.0661], ["N", 0.0, 0.0, 0.0661], ["N", 0.1667, 0.3333, 0.0661], ["N", 0.3333, 0.6667, 0.0661], ["N", 0.3333, 0.1667, 0.0661], ["N", 0.5, 0.5, 0.0661], ["N", 0.6667, 0.8333, 0.0661], ["N", 0.5, 0.0, 0.0661], ["N", 0.6667, 0.3333, 0.0661], ["N", 0.8333, 0.6667, 0.0661], ["N", 0.8333, 0.1667, 0.0661], ["Ga", 0.0, 0.5, 0.1061], ["Ga", 0.1667, 0.8333, 0.1061], ["Ga", 0.0, 0.0, 0.1061], ["Ga", 0.1667, 0.3333, 0.1061], ["Ga", 0.3333, 0.6667, 0.1061], ["Ga", 0.3333, 0.1667, 0.1061], ["Ga", 0.5, 0.5, 0.1061], ["Ga", 0.6667, 0.8333, 0.1061], ["Ga", 0.5, 0.0, 0.1061], ["Ga", 0.6667, 0.3333, 0.1061], ["Ga", 0.8333, 0.6667, 0.1061], ["Ga", 0.8333, 0.1667, 0.1061], ["N", 0.1667, 0.6667, 0.1192], ["N", 0.3333, 1.0, 0.1192], ["N", 0.1667, 0.1667, 0.1192], ["N", 0.3333, 0.5, 0.1192], ["N", 0.5, 0.8333, 0.1192], ["N", 0.5, 0.3333, 0.1192], ["N", 0.6667, 0.6667, 0.1192], ["N", 0.8333, 1.0, 0.1192], ["N", 0.6667, 0.1667, 0.1192], ["N", 0.8333, 0.5, 0.1192], ["N", 0.0, 0.8333, 0.1192], ["N", 1.0, 0.3333, 0.1192], ["Ga", 0.1667, 0.6667, 0.1592], ["Ga", 0.3333, 1.0, 0.1592], ["Ga", 0.1667, 0.1667, 0.1592], ["Ga", 0.3333, 0.5, 0.1592], ["Ga", 0.5, 0.8333, 0.1592], ["Ga", 0.5, 0.3333, 0.1592], ["Ga", 0.6667, 0.6667, 0.1592], ["Ga", 0.8333, 1.0, 0.1592], ["Ga", 0.6667, 0.1667, 0.1592], ["Ga", 0.8333, 0.5, 0.1592], ["Ga", 0.0, 0.8333, 0.1592], ["Ga", 1.0, 0.3333, 0.1592], ["N", 0.0, 0.5, 0.1723], ["N", 0.1667, 0.8333, 0.1723], ["N", 0.0, 0.0, 0.1723], ["N", 0.1667, 0.3333, 0.1723], ["N", 0.3333, 0.6667, 0.1723], ["N", 0.3333, 0.1667, 0.1723], ["N", 0.5, 0.5, 0.1723], ["N", 0.6667, 0.8333, 0.1723], ["N", 0.5, 0.0, 0.1723], ["N", 0.6667, 0.3333, 0.1723], ["N", 0.8333, 0.6667, 0.1723], ["N", 0.8333, 0.1667, 0.1723], ["Ga", 0.0, 0.5, 0.2123], ["Ga", 0.1667, 0.8333, 0.2123], ["Ga", 0.0, 0.0, 0.2123], ["Ga", 0.1667, 0.3333, 0.2123], ["Ga", 0.3333, 0.6667, 0.2123], ["Ga", 0.3333, 0.1667, 0.2123], ["Ga", 0.5, 0.5, 0.2123], ["Ga", 0.6667, 0.8333, 0.2123], ["Ga", 0.5, 0.0, 0.2123], ["Ga", 0.6667, 0.3333, 0.2123], ["Ga", 0.8333, 0.6667, 0.2123], ["Ga", 0.8333, 0.1667, 0.2123], ["N", 0.1667, 0.6667, 0.2254], ["N", 0.3333, 1.0, 0.2254], ["N", 0.1667, 0.1667, 0.2254], ["N", 0.3333, 0.5, 0.2254], ["N", 0.5, 0.8333, 0.2254], ["N", 0.5, 0.3333, 0.2254], ["N", 0.6667, 0.6667, 0.2254], ["N", 0.8333, 1.0, 0.2254], ["N", 0.6667, 0.1667, 0.2254], ["N", 0.8333, 0.5, 0.2254], ["N", 0.0, 0.8333, 0.2254], ["N", 1.0, 0.3333, 0.2254], ["H", 0.3333, 1.0, 0.2462], ["H", 0.1667, 0.1667, 0.2462], ["H", 0.3333, 0.5, 0.2462], ["H", 0.5, 0.8333, 0.2462], ["H", 0.6667, 0.6667, 0.2462], ["H", 0.6667, 0.1667, 0.2462], ["H", 0.8333, 0.5, 0.2462], ["H", 0.0, 0.8333, 0.2462], ["H", 1.0, 0.3333, 0.2462], ["O", 0.7051, 0.6974, 0.7325], ["Ge", 0.6229, 0.1602, 0.6285], ["O", 0.6756, 0.174, 0.7323], ["O", 0.3412, 0.6423, 0.7993], ["O", 0.4262, 0.5789, 0.6866], ["O", 0.8707, 0.5815, 0.9122], ["O", 0.0498, 0.6584, 0.8738], ["O", 0.0145, 0.5, 0.6106], ["O", 0.2692, 0.038, 0.658], ["O", 0.1864, 0.5387, 0.7147], ["O", 0.84, 0.0199, 0.8238], ["O", 0.1218, 0.5016, 0.8364], ["O", 0.4597, 0.9511, 0.7936], ["Ge", 0.4048, 0.8049, 0.8147], ["O", 0.9911, 0.9495, 0.7897], ["Ge", 0.6966, 0.9802, 0.845], ["O", 0.3184, 0.4019, 0.8329], ["O", 0.5711, 0.2379, 0.6542], ["Ge", 0.8069, 0.3484, 0.7306], ["O", 0.2981, 0.0852, 0.7757], ["O", 0.9302, 0.3912, 0.7566], ["Ge", 0.2829, 0.6523, 0.9095], ["O", 0.9554, 0.5356, 0.9629], ["O", 0.1891, 0.3593, 0.9609], ["Ge", 0.1922, 0.8716, 0.6427], ["Ge", 0.432, 0.4031, 0.6912], ["Ge", 0.8011, 0.0212, 0.6258], ["O", 0.8407, 0.3105, 0.8104], ["O", 0.9714, 0.9916, 0.6088], ["O", 0.6543, 0.8186, 0.9655], ["O", 0.0977, 0.4657, 0.6596], ["Ge", 0.3434, 0.5124, 0.9531], ["Ba", 0.6036, 0.5315, 0.8862], ["O", 0.4649, 0.0087, 0.6874], ["Ba", 0.4907, 0.7973, 0.6555], ["O", 0.9543, 0.9285, 0.9618], ["O", 0.3637, 0.4066, 0.7248], ["Ge", 0.5606, 0.0129, 0.7169], ["O", 0.6292, 0.9132, 0.7075], ["Ge", 0.917, 0.8469, 0.6303], ["O", 0.3209, 0.8204, 0.9169], ["Ge", 0.4258, 0.1352, 0.6753], ["O", 0.8927, 0.6633, 0.699], ["Ge", 0.4415, 0.256, 0.9312], ["O", 0.7226, 0.4437, 0.7371], ["O", 0.7051, 0.0812, 0.6471], ["Ge", 0.9442, 0.3005, 0.7845], ["Ge", 0.7959, 0.4688, 0.9436], ["O", 0.2149, 0.8805, 0.961], ["Ge", 0.3467, 0.3487, 0.6248], ["O", 0.4909, 0.5088, 0.9635], ["Ge", 0.7693, 0.3041, 0.8435], ["O", 0.6188, 0.4961, 0.6872], ["O", 0.7878, 0.6378, 0.9625], ["Ge", 0.1139, 0.9595, 0.7659], ["O", 0.3257, 0.6551, 0.9635], ["O", 0.2674, 0.8058, 0.8331], ["O", 0.9876, 0.0719, 0.9004], ["O", 0.1643, 0.8247, 0.7694], ["Ba", 0.8345, 0.5075, 0.6515], ["O", 0.3694, 0.559, 0.9174], ["O", 0.4081, 0.0851, 0.92], ["O", 0.4913, 0.4967, 0.6116], ["Ge", 0.2384, 0.4771, 0.8152], ["Ge", 0.8491, 0.9812, 0.7894], ["O", 0.6706, 0.1209, 0.85], ["Ba", 0.1462, 0.7734, 0.7099], ["O", 0.0744, 0.9559, 0.7326], ["O", 0.5242, 0.006, 0.9631], ["O", 0.0159, 0.8183, 0.6544], ["O", 0.1218, 0.3629, 0.7905], ["O", 0.354, 0.1977, 0.962], ["Ge", 0.7841, 0.7932, 0.953], ["O", 0.3154, 0.6623, 0.874], ["O", 0.828, 0.6878, 0.6125], ["Ge", 0.7355, 0.5768, 0.715], ["O", 0.7796, 0.8095, 0.9171], ["Ge", 0.8098, 0.9798, 0.9045], ["O", 0.7088, 0.3152, 0.6094], ["O", 0.4899, 0.0193, 0.6109], ["O", 0.6652, 0.8749, 0.6089], ["O", 0.4066, 0.9429, 0.7378], ["Ge", 0.3452, 0.9534, 0.7697], ["Ba", 0.483, 0.3374, 0.8032], ["Ge", 0.3756, 0.9491, 0.9432], ["O", 0.3377, 0.3373, 0.6599], ["O", 0.8601, 0.1611, 0.9651], ["O", 0.4465, 0.6817, 0.7454], ["Ba", 0.8892, 0.9776, 0.7052], ["O", 0.6652, 0.3784, 0.8441], ["Ba", 0.0745, 0.8868, 0.9162], ["O", 0.8289, 0.9161, 0.6512], ["Ge", 0.9519, 0.4958, 0.8957], ["O", 0.7159, 0.0582, 0.9176], ["O", 0.7205, 0.9045, 0.874], ["Ge", 0.3558, 0.5602, 0.7198], ["Ge", 0.0629, 0.3952, 0.6934], ["O", 0.2363, 0.7637, 0.6593], ["O", 0.1558, 0.8624, 0.6085], ["O", 0.3716, 0.3076, 0.9049], ["Ge", 0.5968, 0.6864, 0.7605], ["O", 0.8819, 0.1761, 0.6074], ["O", 0.1067, 0.5113, 0.9107], ["Ge", 0.1562, 0.4995, 0.6259], ["O", 0.8988, 0.3683, 0.8695], ["O", 0.618, 0.4007, 0.9281], ["Ba", 0.1665, 0.3177, 0.8845], ["O", 0.6991, 0.2959, 0.9644], ["O", 0.4173, 0.2359, 0.7008], ["Ge", 0.1803, 0.6587, 0.8541], ["O", 0.5503, 0.8321, 0.8326], ["O", 0.8332, 0.3454, 0.9221], ["O", 0.3242, 0.1976, 0.61], ["O", 0.6938, 0.8574, 0.7746], ["O", 0.5653, 0.5595, 0.7832], ["O", 0.9033, 0.401, 0.6997], ["O", 0.0391, 0.2354, 0.698], ["Ge", 0.7596, 0.1908, 0.9429], ["O", 0.1892, 0.3602, 0.613], ["O", 0.8884, 0.1324, 0.7711], ["O", 0.3101, 0.6439, 0.6132]]}, "definitions": "The barrier for holes is the channel's valence edge less the insulator's, and that for electrons is the insulator's conduction edge less the channel's. By our own rule, the glass's valence edge passes over one filled level for every 20 anions, which in oxides usually puts it 0.2 to 0.7 eV under the highest, and with nitrogen can put it further. Its conduction edge passes over up to as many empty levels that are spread over fewer than ten atoms.", "run_times": ["r²SCAN and HSE06 on the channel's crystal (4 atoms): 11 s on 16 vCPUs (Intel Xeon).", "melt, quench and vibrations of the glass with PET-MAD, 6 runs (112 atoms): 1,061 to 2,265 s each on 4 vCPUs (AMD EPYC, Intel Xeon).", "r²SCAN relaxation of the glass in the DFT code, 6 runs (112 atoms): 229 to 1,703 s each on 16 vCPUs (Intel Xeon).", "levels of the glass in the DFT code, once with HSE06 and twice with dielectric-dependent PBE0, 6 runs (112 atoms): 592 to 1,079 s each on 16 vCPUs (Intel Xeon).", "melt and quench of the insulator on the channel with PET-MAD, 10 runs (289 atoms): 813 to 1,792 s each on 16 vCPUs (AMD EPYC, Intel Xeon).", "r²SCAN relaxation of the stack in the DFT code, 10 runs (379 atoms): 456 to 1,455 s each on 16 vCPUs (Intel Xeon)."]}